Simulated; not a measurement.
{"film": "amorphous In–Ga oxide (In:Ga = 2:1)", "defect": "an oxygen vacancy", "method": "Plane-wave PAW DFT in VASP 6.6.1, with the potentials In_d, Ga_d_GW, Zn, O and H, at 450 eV, in a periodic amorphous cell of about 72 metal atoms, made self-consistent at the one k-point (¼, ¼, ¼). Each run begins with a rough one in PBEsol, which in a charged cell gives a BRMIX warning, as it starts from neutral atoms. Every run is a single point at a structure that r²SCAN relaxed in our DFT code, in a cell that a learned potential had quenched. A defect's structure is a minimum from a search about one site. It needn't be the lowest there, nor its charge the stable one. The cell has one defect for about 100 O, and a uniform background cancels any charge. Its O are matched to the perfect film's by the least movement, which also names any vacant site, and a distance from the defect is from the nearest of that site and its H. r²SCAN and LAK are meta-GGAs, and HSE06 is a screened hybrid. A quadrupole coupling, as NMR sees it, is C_Q = eQV_zz/h, where V_zz is the largest principal value in size of the electric field gradient at the nucleus, with the atoms at rest and no spin. η is that tensor's asymmetry, from 0 to 1, and near 1 the sign of C_Q means little. Q is 2.85783 for ²H, −25.58 for ¹⁷O, 772 for ¹¹⁵In, 107 for ⁷¹Ga and 122 for ⁶⁷Zn, in mb (Pyykkö, Mol. Phys. 116, 1328, 2018), the last good to 8%. The cores are frozen, so their polarisation is left out. The atoms described are any H, any hydroxyl's O, the nearest metal to any H on metal and, where electrons are trapped, the nearby metal or pair of metals whose spheres gain most s electrons in r²SCAN. Beside an H, those must also match the metals that hold the electrons in our DFT code. If that leaves no O or no metal, the most changed one is added, which is that within 4 Å whose 1s level the defect moves most, up or down. In, Ga and Zn count as bonded to O within 2.65, 2.35 and 2.5 Å, and to H within 2.45, 2.2 and 2.25, and H to O within 1.3.", "film's_making": "The film is modelled by 8 cubic, periodic and stoichiometric cells of 180 atoms, with no surface and no hydrogen of their own. A learned potential cooled each from a melt, at 10 K/ps from 1,900 to 700 K, at no pressure. r²SCAN relaxed the cells to zero pressure, though a cube keeps a shear stress of about 1 GPa, and aged them: it put a vacancy (neutral, and +2) or a proton at each O, or a hydride beside each metal atom, relaxed, undid that and relaxed again, and kept any form that was over 0.04 eV lower with no O–O or metal–metal bond. A wider search can still find lower ones. A sputtered or ALD film isn't made so, and its structure may differ.", "known_errors": "Against PySCF's r²SCAN with all electrons in 11 small molecules, the gradients at In, Ga and Zn were on average 10 to 12% too small with the usual potentials, and 2 to 4% with semicore ones, which free the next s and p shells. With either they were about 4% too small at O, and 3% too large at H. In four cells of amorphous InGaZnO₄, semicore potentials raised In's by 10%, Ga's by 9% and Zn's by 4%. No value here is corrected for that. In five defects' cells with the usual potentials, a cutoff of 600 eV or four k-points moved an element's in r²SCAN by under 1% on average. No larger cell was tried, and no second code has repeated a film.", "lab_check": "Against seven measured couplings of Zn, Ga and O in crystalline oxides and hydroxides, r²SCAN's median miss was 20%, which misses our bar of 15%, LAK's 20% and HSE06's 18%. r²SCAN's were 20 to 26% too small at three Ga, 43% at the one Zn, and up to 17% too large at three O. With semicore potentials, which we tried afterwards, its median miss was 18%. We found none at In or H, or in a film.", "series": "Quadrupole couplings: oxygen vacancies in amorphous In–Ga oxide (In:Ga = 2:1)", "cell": {"name": "cell 3, site 146", "atoms_with_no_defect": "In48 Ga24 O108", "side_Å": 13.19, "film's_density_g/cm³": 6.44}, "charge": "+2", "metals_about_the_vacant_site_in_the_perfect_film": "In4", "atoms_within_4_Å_of_the_defect_or_described_below,_by_their_numbers_in_this_cell,_xyz_in_Å": "the vacant site: 0.00 0.00 0.00; In 42: -1.13 -1.58 -1.05; O 84: -1.70 0.44 -1.51; In 22: -1.58 1.75 0.22; O 153: 1.16 1.19 1.72; O 175: -1.63 -1.77 1.03; In 21: 2.01 -0.26 -1.70; O 131: 2.61 -0.75 0.25; In 0: 0.77 -0.68 2.52; O 169: 0.28 -1.08 -2.61; O 76: 2.23 1.73 -1.04; O 93: -2.42 0.64 1.95; O 90: 0.10 -3.18 -0.57; In 37: 3.14 1.27 0.90; O 107: -0.58 3.30 -1.05; O 89: 0.78 -2.69 2.22; O 117: -0.81 3.15 1.68; Ga 64: -0.65 -3.44 1.30; In 44: -0.81 0.55 -3.69; Ga 59: 0.20 2.31 3.11; O 142: 0.56 2.01 -3.29; Ga 60: 1.34 3.11 -2.04; Ga 65: -3.29 -1.25 1.80; O 134: -0.17 0.63 3.91", "nuclei": [{"nucleus": "¹⁷O of atom 153", "is": "the most changed O within 4 Å", "neighbours_(and_how_many_O_each_metal_has)": "Ga at 2.03 Å (5 O), In at 2.08 Å (4 O), In at 2.14 Å (6 O)", "from_the_defect_Å": 2.39, "in_the_perfect_film": "Ga at 1.92 Å (5 O), In at 2.06 Å (6 O), In at 2.13 Å (6 O)", "moved_from_there_Å": 0.5, "in_the_perfect_film_in_r²SCAN": {"C_Q_MHz": 4.71, "η": 0.38}, "C_Q_MHz": {"r²SCAN": 3.94, "LAK": 3.57, "HSE06": 4.22}, "η": {"r²SCAN": 0.41, "LAK": 0.45, "HSE06": 0.39}}, {"nucleus": "¹¹⁵In of atom 42", "is": "the most changed metal within 4 Å", "neighbours": "O at 2.07, 2.11, 2.15, 2.15 and 2.16 Å; nearest metal Ga at 3.03 Å", "from_the_defect_Å": 2.21, "in_the_perfect_film": "O at 2.11, 2.15, 2.15, 2.17, 2.21 and 2.22 Å; nearest metal Ga at 3.03 Å", "moved_from_there_Å": 0.15, "in_the_perfect_film_in_r²SCAN": {"C_Q_MHz": 121, "η": 0.61}, "C_Q_MHz": {"r²SCAN": 279, "LAK": 275, "HSE06": 294}, "η": {"r²SCAN": 0.66, "LAK": 0.67, "HSE06": 0.68}}], "other_atoms_within_4_Å": {"columns": "the atom (and its neighbours), its distance from the defect in Å, C_Q in MHz in the perfect film in r²SCAN, the same here in r²SCAN, LAK and HSE06, and η here in r²SCAN", "rows": ["O 84 (In4) 2.32 2.02 -3.39 -3.37 -3.44 0.46", "In 22 (5 O, was 6 O) 2.37 -94 309 305 328 0.34", "O 175 (InGa2) 2.61 5.77 4.21 3.96 4.40 0.57", "In 21 (5 O, was 6 O) 2.65 -194 -211 -208 -224 0.72", "O 131 (In2Ga, was In3Ga) 2.72 -2.60 -3.62 -3.41 -3.78 0.87", "In 0 (4 O, was 6 O) 2.73 313 413 405 436 0.93", "O 169 (In4) 2.83 2.70 2.71 2.60 2.80 0.66", "O 76 (In3Ga) 3.01 2.88 2.57 2.40 2.67 0.76", "O 93 (In3Ga) 3.18 -1.25 -2.47 -2.35 -2.59 0.56", "O 90 (In2Ga) 3.23 3.51 3.65 3.39 3.79 0.86", "In 37 (6 O) 3.50 -168 -118 116 -126 1.00", "O 107 (In2Ga2) 3.51 3.16 3.30 3.17 3.36 0.81", "O 89 (In2Ga) 3.57 5.30 5.53 5.07 5.82 0.36", "O 117 (In3Ga) 3.66 -1.64 1.85 1.75 1.93 0.82", "Ga 64 (6 O) 3.73 -13.0 11.7 11.9 12.0 0.67", "In 44 (6 O) 3.81 -94 207 206 218 0.75", "Ga 59 (5 O) 3.88 15.1 6.4 6.3 6.4 0.34", "O 142 (In2Ga) 3.90 -4.09 4.01 3.62 4.28 0.93", "Ga 60 (5 O) 3.96 -26.4 -27.8 -28.1 -28.9 0.21", "Ga 65 (5 O) 3.96 -26.7 -17.7 -17.8 -18.4 0.41", "O 134 (In3Ga) 3.97 -1.40 -1.20 -1.23 -1.17 0.42"]}, "run_times": ["r²SCAN ground state, with core levels and field gradients, in VASP, 2 runs (179 to 180 atoms): 945 to 1,109 s each on 16 vCPUs (AMD EPYC).", "LAK ground state, with core levels and field gradients, in VASP (179 atoms): 1,125 s on 16 vCPUs (AMD EPYC).", "HSE06 ground state, with core levels and field gradients, in VASP (179 atoms): 2,547 s on 16 vCPUs (Intel Xeon)."]}